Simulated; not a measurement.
{"formula": "Np2Ti2O5S2", "space_group": "I4/mmm", "property": "refractive index and optical absorption", "method": {"name": "r²SCAN by independent particles, moved to HSE06's gap, without excitons, local fields, phonons or spin–orbit coupling", "program": "dft"}, "notes": ["Coordinates of k are in the reciprocal axes of the conventional cell.", "The remaining notes are on the crystal's structure and ground state.", "A partly filled 5f shell has several states in r²SCAN, and a calculation can end in one that is up to 0.1 eV per atom above the lowest, with another gap and another ranking of the magnetic orders.", "The ground state's moments on neptunium are the spins alone, without the orbital moments that spin–orbit coupling brings. The real moments on neptunium, and their order, may be quite different, or they may vanish.", "r²SCAN puts the filled 5f levels of neptunium too high and the empty ones too low, so the real gap may be much wider than r²SCAN's, as it was by 1.5 to 2 eV in our tests of three dioxides.", "r²SCAN can choose the wrong magnetic order, or give one to a crystal that really has none."], "caution": "Some of these results are doubtful; see the notes after them.", "values": {"refractive_index_at_589_nm": null, "onset_of_direct_absorption_at_1_per_μm_eV": null}, "structure": {"cell": {"a": 3.854, "c": 23.021}, "sites": [["Np", "4e", 0, 0, 0.335], ["Ti", "4e", 0, 0, 0.0781], ["O", "2a", 0, 0, 0], ["O", "8g", 0, 0.5, 0.0975], ["S", "4e", 0, 0, 0.204]], "relaxed_in": "r²SCAN", "starting_structure": "a calculated one from the Alexandria database"}, "ground_state": {"method": "r²SCAN", "program": "dft", "energy_above_hull_meV_per_atom": 0, "magnetic_order": "ferromagnetic", "kind_of_order_is_decided_in_this_method": false}, "notes_on_the_results": {"notes": ["The unshifted direct gap is under 0.15 eV. The dipoles grow as one over that gap, and a shift doesn't shrink them, so the absorption near the edge can be far too high. So none of the figures in these notes is given as a value.", "Optical spectrum by independent particles, in the DFT code with r²SCAN, without excitons, local fields, phonons or spin–orbit coupling. Every transition is moved up by 0.42 eV, which makes the least direct gap 0.51 eV, as in HSE06. That is also its band gap, to within 0.02 eV.", "The transition across r²SCAN's least direct gap, at a point near k = (0.12, 0.01, 0.14), is weak: its Kane energy 2|p|²/m is 0.10 eV, as a mean over polarisations (0.15 across c and 0.00 along c). No transition at that point up to 3.0 eV higher has a mean Kane energy of 1 eV. But absorption is strong just above that gap, from transitions at other k-points, so this one doesn't describe the edge, which is given no Kane energy.", "Averaged over polarisations, absorption reaches 1 per μm (10⁴ cm⁻¹) at 0.51 eV, which is 0.01 eV above the band gap of 0.50 eV, and 10 per μm at 0.54 eV. At 589 nm (2.10 eV) it is 14 per μm.", "Some polarisation reaches 1 per μm at 0.51 eV, and at 0.72 eV all of them do, a spread of 0.20 eV. By axis, it is first reached at 0.51 eV across c and 0.71 eV along c.", "Up to 8 eV, the mean ε₂, smoothed by 0.1 eV, has peaks of 8.5 at 1.0 eV, 7.1 at 4.8 eV and 7.7 at 5.8 eV.", "With the ions held, the mean permittivity is 12.65 in the static limit, for a long-wave index of 3.56 and a birefringence of 0.935. At 589 nm the mean refractive index is 2.26 (2.27 across c and 2.29 along c), with a birefringence of 0.156. That photon's energy lies above the direct gap, so the index there is the real part of a complex one, and can change fast with the wavelength. The mean index doesn't rise from 656 nm to 486, where it is 2.40 and 2.19, so it has no Abbe number.", "Sunlight (AM1.5G) offers 66.8 mA/cm² above the band gap of 0.50 eV, of which a film 500 nm thick on a mirror, with no reflection at its front, absorbs 66.4. With only the radiative loss of a perfect absorber with that gap, the film's efficiency would be 14.6%.", "The shift exceeds the gap that it corrects, so the strength of the absorption near the edge is uncertain. In a magnet one shift for all transitions is crude, and those within an ion's own shell, which colour many such crystals, are missing. Its magnetic order, with its orbitals, has less symmetry than the given structure, and so adds to any difference between polarisations. Domains, or warmth, would average that part out. With Np, spin–orbit coupling could lower the edge by anything from almost nothing to about 1.2 eV, and no value from this spectrum is corrected for that. If p, d or f levels of Np form a band edge, spin–orbit coupling mixes them, which can brighten a weak or forbidden transition, though not one that parity forbids, and can shrink the spread between polarisations. r²SCAN misplaces the f levels of Np, so the transitions from or to them are unreliable.", "The order of its spins splits polarisations that the given structure makes alike, so the spread of the onsets is unsure, and the birefringence may owe something to that order.", "The remaining notes are on the crystal's structure and ground state.", "The magnetic order is undecided, since the lowest states are too close to rank with confidence.", "A distortion to a lower symmetry strains the crystal by up to 0.6% and shifts atoms by up to 0.03 Å, which is averaged out in the structure that is given."], "on_the_method": {"known_error": "Our tests don't cover a spectrum that fails its checks."}}, "run_times": {"this_property": ["HSE06 single point with band energies, 5 runs (11 atoms, 42 k-points, spin-polarised): from 3.7 min (bands at 6 k-points) to 6.2 min (bands at 5 k-points) on 16 vCPUs (Intel Xeon), summing to 24 min.", "PBEsol+U single point, 2 runs (11 atoms, 20 k-points, spin-polarised): 20 s to 2.0 min each on 4 vCPUs (Intel Xeon).", "PBEsol+U search for the lowest filling of the orbitals (11 atoms, 20 k-points, spin-polarised, light settings): 94 s on 4 vCPUs (Intel Xeon).", "r²SCAN single point with independent-particle optics, 2 runs (11 atoms, 630 k-points, spin-polarised): 1.8 min (1 k-point for the optics, 48 empty bands) and 23 min (70 empty bands, k·p interpolation between the k-points) on 16 vCPUs (Intel Xeon).", "Together these used 13 vCPU-hours."]}}